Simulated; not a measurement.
{"formula": "In4BiTe2", "space_group": "I4_1/amd", "property": "band gap", "method": {"name": "HSE06, without phonons or spin–orbit coupling, but for the values that name the coupling", "program": "dft", "known_error": "In our tests HSE06 closed several narrow gaps, of up to 0.3 eV, and an optical one of 0.75 eV. A zero can also be false where the real crystal has a lower symmetry."}, "notes": ["The calculation keeps the crystal's symmetry, so it could miss a gap that needs orbitals or charges to order, or atoms to pair."], "structure": {"origin_choice": 2, "cell": {"a": 9.704, "c": 9.618}, "sites": [["In", "16h", 0, 0.0661, 0.1787], ["Bi", "4a", 0, 0.75, 0.125], ["Te", "8d", 0, 0, 0.5]], "relaxed_in": "r²SCAN+rVV10", "starting_structure": "a calculated one from the Alexandria database"}, "values": {"band_gap_eV": 0.0, "band_gap_with_spin_orbit_eV": 0.0}, "ground_state": {"method": "r²SCAN+rVV10", "program": "dft", "energy_above_hull_meV_per_atom": 124, "band_gap_eV": 0.0, "band_gap_with_spin_orbit_eV": 0.0, "magnetic_order": "none"}, "notes_on_the_results": {"notes": ["When HSE06 is made self-consistent with spin–orbit coupling, there is still no gap."]}, "run_times": {"this_property": ["HSE06 single point with band energies (14 atoms, 32 k-points, bands at 8 k-points): 4.0 min on 16 vCPUs (AMD EPYC).", "r²SCAN+SOC single point with band energies (14 atoms, 4×4×4 k-mesh, with a search for the band edges over many further k-points): 15 s on 16 vCPUs (AMD EPYC).", "HSE06+SOC single point with band energies (14 atoms, 32 k-points, bands at 1 k-point): 5.0 min on 16 vCPUs (AMD EPYC).", "r²SCAN single point, 2 runs (14 atoms): 7 s (3×3×3 k-mesh) and 35 s (192 k-points) on 4 vCPUs.", "r²SCAN single point with band energies (14 atoms, 5×5×5 k-mesh, bands at 59 k-points): 17 s on 16 vCPUs (AMD EPYC).", "Together these used 2.6 vCPU-hours."]}}